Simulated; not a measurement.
{"material": "amorphous Ni₅₅N₂₀Al₁₄B₁₁", "nominal_atomic_percent": {"Al": 14.0, "B": 11.0, "N": 20.0, "Ni": 55.0}, "how_its_cells_were_made": "The learned potential PET-MAD-S 1.6 cooled 6 melts of about 100 atoms (starting temperature 2500 to 2800 K) at 69 to 77 K/ps, with its pressure corrected to DFT's, to 45% of their starting temperature, and then to 300 K in a few ps. VASP, in r²SCAN at one k-point, without spin, then relaxed each glass's atoms and volume at 0 K. Springs keep nitrogen atoms from pairing while a cell is hot, so a real melt might lose that nitrogen as gas. So fast a quench leaves more disorder than a real glass has, and the composition may really crystallise or unmix.", "cell": "Number 5 of 6. One cell's values scatter about the glass's.", "atoms_in_the_cell": {"Al": 14, "B": 11, "N": 19, "Ni": 54}, "structure": {"method": "A learned potential's quench, relaxed in r²SCAN by VASP.", "cubic_cell_side_angstrom": 10.015, "positions_angstrom": {"Al": [[8.55, 0.18, 5.64], [6.54, 8.38, 3.44], [1.58, 2.25, 6.12], [5.04, 7.14, 0.69], [4.7, 8.77, 8.28], [4.6, 1.66, 7.11], [6.69, 4.15, 6.1], [4.19, 6.45, 7.39], [3.64, 4.5, 5.7], [4.0, 9.07, 5.31], [0.13, 6.56, 4.49], [9.79, 9.05, 1.53], [7.96, 5.42, 0.54], [6.28, 7.09, 5.9]], "B": [[1.76, 8.42, 4.69], [3.83, 7.32, 3.25], [0.88, 9.08, 7.86], [9.37, 3.48, 3.48], [7.58, 8.04, 8.34], [1.19, 4.94, 0.83], [5.81, 3.38, 8.75], [9.73, 4.8, 7.79], [8.76, 2.16, 8.79], [2.08, 2.37, 3.68], [6.04, 0.67, 4.83]], "N": [[5.3, 5.41, 6.2], [7.9, 8.88, 2.22], [3.31, 2.89, 6.55], [4.69, 8.43, 3.66], [6.03, 2.89, 7.39], [5.0, 4.76, 2.54], [3.44, 7.34, 1.83], [3.88, 0.42, 8.31], [7.71, 7.34, 7.08], [4.82, 8.04, 6.59], [6.41, 1.73, 3.89], [4.8, 0.73, 5.52], [4.71, 0.83, 1.37], [4.14, 7.12, 9.1], [6.5, 8.82, 8.89], [6.88, 6.65, 4.11], [2.64, 5.97, 6.52], [4.55, 3.9, 9.26], [6.98, 9.58, 4.82]], "Ni": [[2.56, 6.48, 4.6], [0.2, 6.8, 0.67], [1.69, 7.6, 6.57], [8.71, 7.18, 2.66], [9.71, 0.81, 7.54], [4.98, 5.67, 4.16], [7.29, 2.55, 0.05], [6.51, 5.96, 2.32], [9.38, 3.56, 5.99], [3.88, 9.37, 2.13], [5.67, 4.36, 0.84], [1.44, 0.67, 1.78], [10.01, 8.97, 4.02], [9.65, 3.68, 0.25], [0.51, 3.0, 8.15], [8.09, 0.45, 3.35], [1.34, 3.25, 2.07], [3.42, 1.89, 2.22], [7.6, 0.37, 8.7], [1.15, 9.83, 5.96], [8.06, 4.07, 8.36], [3.3, 0.36, 0.07], [0.2, 1.7, 4.23], [1.76, 8.16, 2.63], [2.26, 0.28, 3.9], [7.92, 0.33, 0.98], [4.73, 2.24, 0.15], [8.64, 5.81, 6.49], [2.57, 6.73, 0.17], [0.01, 1.03, 9.87], [7.87, 2.63, 4.49], [7.78, 3.69, 2.17], [9.34, 1.95, 1.97], [3.77, 2.14, 4.64], [2.94, 3.61, 8.29], [5.72, 9.67, 0.41], [3.16, 4.33, 0.58], [7.48, 7.83, 0.53], [1.28, 5.22, 8.92], [8.09, 5.14, 4.21], [2.01, 0.66, 8.14], [6.22, 1.66, 2.05], [8.99, 6.45, 8.74], [5.76, 3.44, 3.56], [9.4, 8.21, 6.73], [2.04, 5.84, 2.33], [1.03, 5.19, 6.42], [9.78, 5.07, 2.34], [3.39, 4.11, 3.26], [7.68, 2.03, 7.06], [1.94, 2.35, 0.03], [1.09, 4.11, 4.27], [9.32, 8.81, 9.12], [1.52, 8.85, 9.79]]}}, "density": {"method": "The volume that VASP's r²SCAN gave after the learned potential's quench.", "known_error": "Against 31 measured amorphous metals it was 3% high on average, and its root-mean-square error in a change was 9%.", "g_per_cm3": 6.5}, "resistivity": {"method": "Calculated by the Kubo–Greenwood formula, in r²SCAN without spin, by our plane-wave PAW DFT code, at 500 eV on a shifted 3×3×3 mesh. The formula's delta function is broadened to a half-width of 0.1 eV at 1/e of its height. The conductivity is averaged over the axes. The structure is VASP's relaxed one, with no thermal motion, so the temperature enters only by the Fermi function. Spin–orbit coupling, localisation beyond the cell, and a real sample's impurities, voids and surfaces are left out.", "known_error": "It narrowly missed our bar on 93 measured amorphous metals with under 40% of Mn, Fe and Co. It was about 10% low on average, and the root-mean-square error of the logarithm was 26% (32% among films), against 53% for one constant. By a split made afterwards, the 71 that are based on transition metals give 21% against 28%, with 83% of clearly different pairs in the right order, where our bar is 85%. All ten that measure over 300 µΩ cm came out at 0.4 to 0.7 of that. Only one of the 93 held nitrogen, and none was a boride or phosphide of an early transition metal.", "at_300_k_microohm_cm": 212.0, "at_other_broadenings_microohm_cm": {"0.05 eV": 236.0, "0.2 eV": 197.0, "0.4 eV": 196.0}, "notes_on_the_results": {"cautions": ["The ten checked alloys that were calculated at over 200 µΩ cm came out at 0.5 to 1.4 of their measured values, and mostly too low."]}}, "density_of_states": {"method": "Our sums over the same levels, in r²SCAN without spin, by our plane-wave PAW DFT code, each broadened by exp(−x²/s²) with s = 0.15 eV, and counting both spins.", "known_error": "It wasn't checked against measurements. A measured Sommerfeld coefficient is larger than the bare one, by the electrons' coupling to vibrations and spins.", "at_the_fermi_level_per_ev_and_atom": 0.61}, "run_times": ["r²SCAN ground state and Kubo–Greenwood sums in our DFT code (98 atoms): 143 s on 16 vCPUs (AMD EPYC)."]}